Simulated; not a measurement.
{"formula": "ScZr", "space_group": "C2/m", "property": "Bader charges", "method": {"name": "r²SCAN, with Bader's analysis of the density", "program": "our DFT code", "known_error": "In our tests on over 100 crystals, our DFT code's and VASP's mean charges of an element differed by 0.01 e in the median, and by about 0.3 e at most, in perchlorates, where our DFT code's match a calculation with all the electrons."}, "notes": ["A Bader charge is not an oxidation state: in a salt it's usually smaller, and in an alloy it also counts how the atoms share the space.", "Our own script averages the atoms' charges, and gives any maximum of the density on a bond between two like atoms of a non-metal or metalloid to those atoms.", "Electrons between the atoms, as in an electride, count as an atom's unless the density has a maximum there."], "structure": {"cell": {"a": 11.628, "b": 3.27, "c": 5.721, "beta": 118.6}, "sites": [["Sc", "4i", 0.1245, 0, 0.4626], ["Zr", "4i", 0.376, 0, 0.0458]], "relaxed_in": "r²SCAN", "starting_structure": "a calculated one from the Open Quantum Materials Database"}, "values": {"mean_charges_e": {"Sc": 1.04, "Zr": -1.04}, "mean_basin_volumes_Å3": {"Sc": 15.2, "Zr": 32.5}}, "ground_state": {"method": "r²SCAN", "program": "our DFT code", "energy_above_hull_meV_per_atom": 14, "magnetic_order": "none"}, "notes_on_the_results": {"notes": ["The remaining notes are on the crystal's structure and ground state.", "An estimate puts this formula's other structure higher. It rests on a stored DFT result in VASP's r²SCAN, shifted by a fit to the scale of our DFT code's r²SCAN. Only the shift depends on a structure that a learned potential relaxed."]}, "run_times": {"this_property": ["Our DFT code, r²SCAN single point with Bader charges (4 atoms, 2,304 k-points): 12 s on 16 vCPUs (AMD EPYC)."]}}